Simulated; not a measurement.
{"formula": "NiSi2P3", "space_group": "Imm2", "property": "shifts of the vibrations at Γ with pressure", "method": {"name": "harmonic modes at Γ, from force constants by perturbation theory in r²SCAN, in cells with 2% less and more volume, with the shape and atoms relaxed", "program": "The DFT code, with our own scripts for the modes and their slopes", "known_error": "In our only test on a metal, Sb, the slope was nearly twice the measured one, while in 14 insulators without moments, half of 62 measured slopes, all under 10 cm⁻¹ per GPa, were met within 0.4."}, "notes": ["A Grüneisen parameter is −d ln ν/d ln V, and a slope is that times the frequency over the bulk modulus, both at zero pressure and 0 K.", "In our tests, two codes' Grüneisen parameters differed by up to 0.15 for lines above 170 cm⁻¹, and mostly by up to 0.4 for those from 90 to 150, and none under 90 was compared. For a line near 90 cm⁻¹ that pressure softens fast, they were −5.9 and −4.4.", "In our tests on 20 non-magnetic metals in r²SCAN, 1.5 times the k-points along each axis changed the highest line's Grüneisen parameter by 3% or less in 18, and by 10 and 14% in the other two.", "The k-points can move a metal's low modes far: in our tests a denser mesh raised one by half in one metal, and made a large imaginary one real in another."], "caution": "Some of these results are doubtful; see the notes after them.", "values": {"highest_mode_slope_cm-1_per_GPa": 6.2, "highest_mode_gruneisen_parameter": 1.39, "least_gruneisen_parameter_of_modes_from_50_cm-1": -0.8, "modes": [{"frequency_cm-1": 143, "symmetry": "B1", "allowed_in": "Raman and infrared", "gruneisen_parameter": -0.6, "slope_cm-1_per_GPa": -0.7, "kinetic_energy_and_motion": "P 40%, Ni 39%, Si 21%"}, {"frequency_cm-1": 164, "symmetry": "A2", "allowed_in": "Raman", "gruneisen_parameter": -0.8, "slope_cm-1_per_GPa": -1.1, "kinetic_energy_and_motion": "Si 51%, P 49%"}, {"frequency_cm-1": 199, "symmetry": "B2", "allowed_in": "Raman and infrared", "gruneisen_parameter": 0.01, "slope_cm-1_per_GPa": 0.0, "kinetic_energy_and_motion": "Ni 38%, P 34%, Si 29%"}, {"frequency_cm-1": 202, "symmetry": "A1", "allowed_in": "Raman and infrared", "gruneisen_parameter": 0.01, "slope_cm-1_per_GPa": 0.0, "kinetic_energy_and_motion": "P 35%, Si 33%, Ni 32%"}, {"frequency_cm-1": 295, "symmetry": "B2", "allowed_in": "Raman and infrared", "gruneisen_parameter": 1.82, "slope_cm-1_per_GPa": 4.7, "kinetic_energy_and_motion": "P 38%, Ni 31%, Si 31%; stretches Ni–P"}, {"frequency_cm-1": 302, "symmetry": "A1", "allowed_in": "Raman and infrared", "gruneisen_parameter": 1.27, "slope_cm-1_per_GPa": 3.3, "kinetic_energy_and_motion": "Si 41%, Ni 36%, P 24%; stretches Ni–P"}, {"frequency_cm-1": 343, "symmetry": "A1", "allowed_in": "Raman and infrared", "gruneisen_parameter": 1.68, "slope_cm-1_per_GPa": 5.0, "kinetic_energy_and_motion": "P 98%; stretches Ni–P"}, {"frequency_cm-1": 354, "symmetry": "B1", "allowed_in": "Raman and infrared", "gruneisen_parameter": 1.69, "slope_cm-1_per_GPa": 5.2, "kinetic_energy_and_motion": "P 68%, Ni 32%; stretches Ni–P"}, {"frequency_cm-1": 368, "symmetry": "B2", "allowed_in": "Raman and infrared", "gruneisen_parameter": 1.43, "slope_cm-1_per_GPa": 4.6, "kinetic_energy_and_motion": "P 99%; stretches Si–P"}, {"frequency_cm-1": 458, "symmetry": "A2", "allowed_in": "Raman", "gruneisen_parameter": 1.43, "slope_cm-1_per_GPa": 5.7, "kinetic_energy_and_motion": "P 51%, Si 49%; stretches Si–P"}, {"frequency_cm-1": 459, "symmetry": "B2", "allowed_in": "Raman and infrared", "gruneisen_parameter": 1.39, "slope_cm-1_per_GPa": 5.5, "kinetic_energy_and_motion": "Si 58%, P 40%; stretches Si–P"}, {"frequency_cm-1": 466, "symmetry": "A1", "allowed_in": "Raman and infrared", "gruneisen_parameter": 1.67, "slope_cm-1_per_GPa": 6.8, "kinetic_energy_and_motion": "P 51%, Si 46%; stretches Si–P"}, {"frequency_cm-1": 479, "symmetry": "B1", "allowed_in": "Raman and infrared", "gruneisen_parameter": 1.19, "slope_cm-1_per_GPa": 5.0, "kinetic_energy_and_motion": "Si 52%, P 48%; stretches Si–P"}, {"frequency_cm-1": 504, "symmetry": "A1", "allowed_in": "Raman and infrared", "gruneisen_parameter": 1.3, "slope_cm-1_per_GPa": 5.7, "kinetic_energy_and_motion": "Si 52%, P 48%; stretches Si–P"}, {"frequency_cm-1": 517, "symmetry": "B2", "allowed_in": "Raman and infrared", "gruneisen_parameter": 1.39, "slope_cm-1_per_GPa": 6.2, "kinetic_energy_and_motion": "Si 54%, P 46%; stretches Si–P"}], "bulk_modulus_GPa": 115, "percent_change_of_axes_for_1_percent_of_volume": {"a": 0.39, "b": 0.32, "c": 0.29}}, "structure": {"cell": {"a": 3.511, "b": 11.086, "c": 5.284}, "sites": [["Ni", "2a", 0, 0, 0], ["Si", "4d", 0, 0.3352, 0.0098], ["P", "2b", 0, 0.5, 0.2585], ["P", "4d", 0, 0.162, 0.2408]], "relaxed_in": "r²SCAN", "starting_structure": "a calculated one from the Materials Project"}, "ground_state": {"method": "r²SCAN", "program": "dft", "energy_above_hull_meV_per_atom": 5, "magnetic_order": "none"}, "notes_on_the_results": {"notes": ["If it's really a metal, free electrons largely hide the infrared lines.", "A separate calculation of its harmonic spectrum, by frozen waves, found no imaginary mode at its own wavevectors."]}, "run_times": {"this_property": ["r²SCAN relaxation in a fixed cell, 6 runs (6 atoms, 960 k-points): from 9 s (2 steps) to 16 s (4 steps) on 16 vCPUs (AMD EPYC), summing to 72 s.", "r²SCAN DFPT Γ-point phonons with their ground state, 3 runs (6 atoms, 960 k-points): 4.7 to 5.7 min each on 16 vCPUs (AMD EPYC), summing to 15 min.", "Together these used 4.4 vCPU-hours."]}}